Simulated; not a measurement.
{"formula": "AgNiF3", "space_group": "Cmcm", "property": "electric field gradients and quadrupole couplings", "method": {"name": "r²SCAN+U (U = 2.4 eV on Ni)", "program": "our DFT code", "known_error": "In our tests on 74 crystals, none a known magnet or with a U, 83 quadrupole couplings lay typically 10% from the measured ones, but small ones can be far off, and in four salts with nearly degenerate d orbitals Fe's Mössbauer splittings were mostly 1.6 to 3 times too large."}, "notes": ["The gradients are for atoms at rest. Vzz is the tensor's principal value of largest size. A coupling is the size of eQVzz/h, for the isotope's tabulated quadrupole moment Q (Stone, IAEA, INDC(NDS)-0833, 2021). A site's number counts its element's sites in the structure's order.", "The gradient at Ni is less sure than the known error says. In our repeats of gradients over 0.3 × 10²¹ V/m² that passed our other checks, our DFT code's and VASP's sizes differed by over a quarter at 17 of 48 sites of Ni and 12 of 44 of Ir, against 4% of all others.", "The gradients are those of the magnetic state, whose order, uneven filling of the orbitals or slight distortion can give a site a gradient or an asymmetry that the structure's symmetry forbids. Where it makes a site's atoms differ, the largest is given. An NQR line leaves out the hyperfine field of that order, which would split it.", "The remaining notes are on the crystal's structure and ground state.", "In our tests on five chlorides and bromides, the gap in r²SCAN with a U was up to 1.5 eV too narrow. We have tested no fluoride, whose gap may be several eV too narrow.", "r²SCAN+U can choose the wrong magnetic order, or give one to a crystal that really has none."], "caution": "The crystal's structure or ground state is in some doubt; see the notes after the results.", "values": {"sites": {"Ag": {"Vzz_1e21_V_per_m2": 3.58, "asymmetry": 0.18}, "Ni": {"Vzz_1e21_V_per_m2": -2.02, "asymmetry": 0.2, "Vzz_axis": "towards a neighbouring F", "isotope": "61Ni", "quadrupole_coupling_size_MHz": 7.91, "highest_NQR_line_MHz": 3.98}, "F1": {"Vzz_1e21_V_per_m2": 8.34, "asymmetry": 0.73}, "F2": {"Vzz_1e21_V_per_m2": -5.62, "asymmetry": 0.35}}}, "structure": {"cell": {"a": 3.009, "b": 10.575, "c": 7.586}, "sites": [["Ag", "4c", 0, 0.2548, 0.25], ["Ni", "4a", 0, 0, 0], ["F", "4c", 0, 0.9455, 0.25], ["F", "8f", 0, 0.3755, 0.5436]], "relaxed_in": "r²SCAN+U (U = 2.4 eV on Ni)", "starting_structure": "a calculated one from the Materials Project"}, "ground_state": {"method": "r²SCAN+U", "program": "our DFT code", "energy_above_hull_meV_per_atom": 7, "magnetic_order": "antiferromagnetic"}, "notes_on_the_results": {"notes": ["By Löwdin's projections, Ni's d orbitals hold 8.20 electrons, and dxy + dx²−y² − (dxz + dyz)/2 − dz² is −0.01, with z along the axis of Vzz. These counts move charge from anions to cations, so they compare only between sites with like neighbours, and to about 0.03 electron. A positive imbalance makes Vzz more positive, but uneven p orbitals, which aren't counted, often outweigh it.", "The remaining notes are on the crystal's structure and ground state.", "The crystal lies 7 meV per atom above another structure of this formula, one from our own calculations in space group Pnma."]}, "run_times": {"this_property": ["Our DFT code, r²SCAN+U single point with electric field gradients (10 atoms, 320 k-points, spin-polarised): 22 s on 16 vCPUs (AMD EPYC).", "Our DFT code, r²SCAN+U single point (10 atoms, 320 k-points, spin-polarised): 26 s on 16 vCPUs (AMD EPYC).", "Together these used 13 vCPU-minutes."]}}